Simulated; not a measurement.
{"formula": "LaAuZn3", "space_group": "Cmcm", "property": "Mössbauer parameters", "of": {"nucleus": "197Au"}, "method": {"name": "r²SCAN", "program": "dft", "known_error": "Those of linear gold(I) were 11 to 38% too small, and those of square-planar gold(III) up to 1.9 mm/s off, most of all where the measured one is near zero."}, "notes": ["Spin–orbit coupling is left out, which can move the gradients at and beside Au. In our tests it moved some heavy elements' by next to nothing, and Bi's in Bi₂Se₃ by over half.", "The line was fitted to shifts from −1.47 to +2.45 mm/s, so one outside that range may be further off."], "values": {"sites": {"Au": {"isomer_shift_mm_per_s": null, "quadrupole_splitting_mm_per_s": 1.54, "Vzz_1e21_V_per_m2": 14.1, "asymmetry": 0.43, "Vzz_axis": "along c"}}}, "structure": {"cell": {"a": 6.354, "b": 10.518, "c": 5.97}, "sites": [["La", "4c", 0, 0.2682, 0.25], ["Au", "4c", 0, 0.6113, 0.25], ["Zn", "4c", 0, 0.8543, 0.25], ["Zn", "8e", 0.2125, 0, 0]], "relaxed_in": "r²SCAN", "starting_structure": "a calculated one from the Alexandria database"}, "ground_state": {"method": "r²SCAN", "program": "dft", "energy_above_hull_meV_per_atom": 11, "magnetic_order": "none"}, "notes_on_the_results": {"notes": ["The parameters are for atoms at rest. Velocities are for the γ ray of 77.3 keV. The splitting has the sign of eQVzz, for the ground level's tabulated quadrupole moment Q of +547 mb (Stone, IAEA, INDC(NDS)-0833, 2021).", "At Au the isomer shift comes out as +4.61 mm/s.", "By Löwdin's projections in the DFT code, Au's d orbitals hold 9.69 electrons, and dxy + dx²−y² − (dxz + dyz)/2 − dz² is +0.01, with z along the axis of Vzz. These counts move charge from anions to cations, so they compare only between sites with like neighbours, and to about 0.03 electron. A positive imbalance makes Vzz more positive, but uneven p orbitals, which aren't counted, often outweigh it.", "The isomer shift is against a source in Pt, from the density at the nucleus by a straight line that is fitted to the measured shifts of 12 sites. It misses those by nearly a fifth of their range, so the shift isn't given as a value."]}, "run_times": {"this_property": ["r²SCAN single point with electric field gradients (10 atoms, 2,112 k-points): 3.7 min on 4 vCPUs (Intel Xeon).", "r²SCAN single point with electric field gradients on a coarser k-mesh as a check (10 atoms, 972 k-points): 42 s on 4 vCPUs (Intel Xeon).", "r²SCAN single point (10 atoms, 448 k-points): 48 s on 4 vCPUs (AMD EPYC).", "Together these used 21 vCPU-minutes."]}}